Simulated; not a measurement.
{"formula": "EuAg", "space_group": "Pnma", "property": "electric field gradients and quadrupole couplings", "method": {"name": "r²SCAN", "program": "dft", "known_error": "In our tests on 74 crystals, none a known magnet or with a U, 83 quadrupole couplings lay typically 10% from the measured ones, but small ones can be far off, and in four salts with nearly degenerate d orbitals Fe's Mössbauer splittings were mostly 1.6 to 3 times too large."}, "notes": ["The gradients are for atoms at rest. Vzz is the tensor's principal value of largest size. A coupling is the size of eQVzz/h, for the isotope's tabulated quadrupole moment Q (Stone, IAEA, INDC(NDS)-0833, 2021).", "Spin–orbit coupling is left out, which can move the gradients at and beside Eu. In our tests it moved some heavy elements' by next to nothing, and Bi's in Bi₂Se₃ by over half.", "We haven't compared a gradient at Eu with measurement, so the known error doesn't cover it.", "The gradients are those of the magnetic state, whose order, uneven filling of the orbitals or slight distortion can give a site a gradient or an asymmetry that the structure's symmetry forbids. Where it makes a site's atoms differ, the largest is given. An NQR line leaves out the hyperfine field of that order, which would split it.", "The remaining notes are on the crystal's structure and ground state.", "r²SCAN puts Eu's filled 4f levels too high, which narrows the gap of a compound of divalent Eu or closes it, and its volume can be 5% too small.", "r²SCAN can choose the wrong magnetic order in a metal."], "caution": "Some of these results are doubtful; see the notes after them.", "structure": {"cell": {"a": 7.97, "b": 4.714, "c": 6.145}, "sites": [["Eu", "4c", 0.1792, 0.25, 0.1317], ["Ag", "4c", 0.0359, 0.25, 0.6267]], "relaxed_in": "r²SCAN", "starting_structure": "a measured one from the Crystallography Open Database"}, "values": {"sites": {"Eu": {"Vzz_1e21_V_per_m2": 5.69, "asymmetry": 0.62, "Vzz_axis": "at 55° to its shortest bond (to Ag)", "isotope": "151Eu", "quadrupole_coupling_size_MHz": 124, "highest_NQR_line_MHz": 35.0}, "Ag": {"Vzz_1e21_V_per_m2": 4.9, "asymmetry": 0.93}}}, "ground_state": {"method": "r²SCAN", "program": "dft", "energy_above_hull_meV_per_atom": 0, "magnetic_order": "ferromagnetic"}, "notes_on_the_results": {"notes": ["At Ag, a coarser mesh of k-points may change the gradient by up to a quarter, or by 0.04 × 10²¹ V/m² where it is small.", "Where the asymmetry is near 1, Vzz's sign and axis say little."]}, "run_times": {"this_property": ["r²SCAN single point with electric field gradients, 2 runs (8 atoms, spin-polarised): 69 s (840 k-points) and 1.9 min (1,760 k-points) on 16 vCPUs (AMD EPYC)."]}}